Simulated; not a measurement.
{"step": "Sc(acac)3* → Sc(acac)2* + acac*", "covered_by": "CH3CH(CH2)CH3*, 5 in the cell, or 2.5 a nm²", "abbreviations": {"CH3CH(CH2)CH3": "isobutyl, C4H9", "acac": "acetylacetonate, C5H7O2"}, "face": "Al₃Sc(111)", "about": "Part of a network of reactions for the thermal atomic layer deposition of Al3Sc on itself. The slab was cut from the crystal at rev-vdW-DF2's lattice (a = 4.094 Å), and is 7.3 Å thick, with its lowest 50% of atoms held and Al and Sc outermost. In rev-vdW-DF2 it had the lowest surface energy of 9 endings of 5 low-index faces that aren't polar, each in its smallest cell, at chemical potentials midway between those of the film's equilibria with its two neighbouring solids. In rev-vdW-DF2's tests of this slab with Cl, CO and an adatom, a finer k-mesh than the energies' moved an energy of adsorption by up to 0.03 eV (2.3%), a wider cell (where the site was the same) by 0.04 eV (2.8%), and more held layers by 0.11 eV (7.6%), where the percentages are of those energies' mean size.", "method": "Plane-wave PAW DFT in our DFT code. rev-vdW-DF2 made the structures and vibrations, from starts that learned potentials proposed, and r²SCAN+rVV10, optB88-vdW and RPBE are single points on those structures. optB88-vdW is close kin to rev-vdW-DF2, so their agreement shows little. RPBE has no dispersion, so it binds large fragments too weakly, to the slab and to each other. A star marks what is adsorbed. Energies are electronic, with no zero-point energy unless they say so. PET-MAD ran with D3 dispersion. The slab is Al84Sc28, with its lowest 56 atoms held, in a cell of 2.03 nm² by 27.5 Å, with a dipole correction. Its k-mesh is 2×2 shifted for structures and 2×2 shifted for energies, which are extrapolated from a Gaussian smearing of 0.2 eV. Each energy had a search for lower electronic states. rev-vdW-DF2's also tested for a magnet, and the other methods have spin only where it found one. In a bond or a structure the slab's atoms are marked (s) and the layer's (l), and z is from the slab's highest atom under the layer alone. Atoms count as bonded within 1.22 times the sum of their covalent radii plus 0.1 Å, and hollows of different stacking aren't told apart. Wavenumbers are with the slab held still, so by the reduced mass the stretch of a bond to one of its atoms is too low, by up to about half where that atom is much the lighter. The layer is held still too, so the stretch of a heavy atom's bond to one of its light atoms can be several times too low. The layer's copies are spectators, and whatever the equation names is added to them. Every structure has that same count, which stay whole on the slab but are arranged anew, and its energy is taken against the layer alone, as its own search arranged it, which needn't be the lowest way. What is added can squeeze the spectators into the rest of a small cell, which can cost more than on a wide face at this coverage. Only a metal atom that is added, bare or in a complex, may bond to spectators, and not if one of its ligands is their like. Any other bond to one counts as another species, and so as another step. Whether such a layer would form, or last at a process's temperature, isn't tested here. Each reactant and product is at its lowest found, in a cell of its own with the whole layer. But Sc(acac)3* was sought by landing the free molecule, so a lower form may lie behind a barrier. A path may pass through such a form, and the values still count from the given one.", "the_layer_alone_in_rev-vdW-DF2": {"copies_by_their_bonds": {"C to 1 Al and 1 Sc; H to 1 Sc": 5}}, "search": "The learned potential PET-MAD began 64 scans, tried tops in 192 further arrangements of the spectators, and refined the lowest. DFT tried 2 of its lowest paths, and a lower one may exist. Moves between sites, of the spectators too, are taken to be faster than the step.", "known_errors": ["Against 15 barriers of small molecules on Ru, Rh, Ir and NiAl, derived from measurements (three are those of functionals that match molecular beams, one of them RPBE), the mean absolute error was 0.41 eV (46% of the mean size) in rev-vdW-DF2, 0.50 (55%) in r²SCAN+rVV10, 0.35 (39%) in optB88-vdW and 0.16 (18%) in RPBE. On average rev-vdW-DF2 put the 7 from the gas 0.56 eV (77%) too low, the 5 splittings on the surface 0.29 eV (31%) too low and the 3 recombinations 0.28 eV (22%) too high. In rev-vdW-DF2, 29 differences between them of over 0.2 eV (0.87 on average) were 58% off, and 86% had the right sign. So rev-vdW-DF2 missed our pass mark (0.2 eV and 25%, with differences under 50% off and 85% right in sign). RPBE met it. Trends between faces are barely tested. No measured case had a halogen, a precursor or a large ligand, or was on Mo or a silicide.", "In all 26 whole reactions that were checked against tabulated enthalpies (of metal halides, carbonyls and RuO₄), all four methods put the way from the gaseous precursor to the film too far uphill, by a mean 1.6 to 1.9 eV a molecule (47% to 57% of the mean size). Their spread doesn't show this error, and how it's shared among the steps is unknown.", "That check is of clean faces. Among spectators only two values were checked, water's binding among O on Ru and CO's barrier to burning among O on Rh (with 0.44 of a layer, against the measured 0.5), and the mean absolute error was 0.18 eV (20% of the mean size) in rev-vdW-DF2, 0.33 (37%) in r²SCAN+rVV10, 0.18 (21%) in optB88-vdW and 0.27 (30%) in RPBE. These are too few for a pass.", "A lower arrangement may exist. A fragment that is no step's reactant has seldom had such a start.", "Of 161 random states and tops on covered faces, a search twice as long from another seed found one lower by over 0.1 eV for 29 (18%), by 1.12 eV at most, and only a higher one for 25. It found one for 1 of the 2 that had none.", "In 14 random cases with no spin in the narrower cells, VASP's r²SCAN+rVV10 gave the saddles' heights over their two ends within 0.008 eV of this program's on average (1.0% of their mean size), and 0.04 eV at worst."], "outcome": "On the lowest proposed path DFT found no saddle, and its products relaxed straight back to the reactants. The path may rise further, so the barrier is a lower bound for it. The top is no stationary point: DFT relaxed it with its reacting coordinates held where PET-MAD's path was highest, and with springs on any other bond within the adsorbate that was about to part.", "top_above_the_reactants_eV": {"covered": {"r²SCAN+rVV10": 2.15, "optB88-vdW": 1.91, "RPBE": 1.76}, "clean": {"rev-vdW-DF2": 0.54, "r²SCAN+rVV10": 0.72, "optB88-vdW": 0.58, "RPBE": 0.24}}, "top_above_the_free_molecule_eV": {"covered": {"optB88-vdW": -0.93, "RPBE": 4.53, "signs": "differ, but only by RPBE's"}, "clean": {"rev-vdW-DF2": -2.37, "r²SCAN+rVV10": -2.38, "optB88-vdW": -2.57, "RPBE": 0.96}}, "entrance": {"about": "A rough estimate of what it costs to get through the layer. PET-MAD pressed the molecule through the layer onto the slab and lifted it off in several ways, and DFT relaxed only the highest point of the lowest one or two, with the height of its centre held and springs that keep its bonds from stretching far, which can raise it. A point whose layer then moved by over 0.8 Å is passed over, so the easiest way in may be lower. It lay 5.8 Å from the slab. That is no saddle, it includes any rearranging of the layer, and the factor has no entropy. The layer moved by up to 0.6 Å in that relaxation, so a point further in may lie higher.", "above_the_free_molecule_eV": {"r²SCAN+rVV10": 0.09, "optB88-vdW": -0.02, "RPBE": 0.68, "signs": "too near zero to tell"}, "°C": [200, 300, 400], "log10_Boltzmann_factor": {"rev-vdW-DF2": [-1.4, -1.2, -1.0], "r²SCAN+rVV10": [-0.9, -0.8, -0.6], "optB88-vdW": [0.0, 0.0, 0.0], "RPBE": [-7.3, -6.0, -5.1], "range": [7.3, 6.0, 5.1], "range_without_RPBE": [1.4, 1.2, 1.0]}}, "rates": {"about": "By transition-state theory, at kT/h over the highest in free energy of the top and the two sides, with no tunnelling, diffusion or count of equivalent paths. Where two fragments meet, a constant is per site, and is to be multiplied by both coverages. The adsorbate's atoms vibrate harmonically on a rigid slab, with imaginary modes and those under 50 cm⁻¹ raised to that, which understates the entropy of what is loosely bound. They leave out the layer's own vibrations and the entropy of its arrangements. The products apart have no energy here, so no rise to them is counted.", "°C": [200, 300, 400], "forward": {"rev-vdW-DF2_zero_point_change_to_the_top_eV": -0.04, "rev-vdW-DF2_prefactor_over_the_top_at_300_°C_per_s": "1.9e+13", "log10_rate_constant_per_s": {"rev-vdW-DF2": [-7.1, -3.5, -0.9], "r²SCAN+rVV10": [-9.3, -5.3, -2.5], "optB88-vdW": [-6.8, -3.2, -0.7], "RPBE": [-5.2, -1.9, 0.4], "range": [4.1, 3.4, 2.9], "range_without_RPBE": [2.5, 2.1, 1.8]}}, "from_the_gas": {"about": "Of an ideal gas that is trapped at every collision, and then either leaves or takes this step, on 15 sites a nm². It assumes a free way to where the path begins, which may be a ready hole in the layer, so the real chance may be orders of magnitude lower, as by the entrance's factor.", "collisions_per_site_and_s_at_10_Pa": [4400.0, 4000.0, 3700.0], "log10_chance_per_collision_if_the_way_in_is_free": {"rev-vdW-DF2": [-5.7, -6.5, -7.0], "r²SCAN+rVV10": [-5.7, -6.5, -7.0], "optB88-vdW": [-0.4, -1.9, -3.1], "RPBE": [-58.3, -49.9, -44.0], "range": [57.9, 48.0, 40.9], "range_without_RPBE": [5.3, 4.6, 3.9]}}}, "in_rev-vdW-DF2": {"apart": {"Sc(acac)3*": "Sc to 3 Al; C to 1 Sc (×2); O to 1 Al (×2); C to 1 Al and 1 Sc; C to 1 Al; O to 1 Al and 1 Sc; O to 1 Sc"}, "along_the_path": {"before": {"eV_against_the_top_on_the_structures_mesh": -0.5, "parting_Sc1–C22_Å": 2.66, "bonded": "Sc to 3 Al and 1 Sc; O to 1 Sc (×2); O to 1 Al and 1 Sc; C to 1 Sc (×2); O to 1 Al (×2); C to 1 Al and 1 Sc"}, "top": {"eV_against_the_top_on_the_structures_mesh": 0.0, "parting_Sc1–C22_Å": 3.77, "bonded": "Sc to 3 Al and 2 Sc; O to 1 Sc (×2); O to 1 Al and 1 Sc; C to 1 Sc (×3); O to 1 Al (×2)"}}, "at_the_top": {"bonds_to_the_slab_Å": {"Sc1–Al(s)": [2.75, 3.0, 3.13], "Sc1–Sc(s)": [3.53, 3.65], "O7–Sc(s)": [2.33], "O21–Sc(s)": [2.09], "O29–Sc(s)": [2.22], "O29–Al(s)": [2.35], "C34–Sc(s)": [2.66], "O35–Al(s)": [1.88], "C36–Sc(s)": [2.46], "C38–Sc(s)": [2.75], "O43–Al(s)": [1.95]}, "own_bonds_Å": {"C2–C6": 1.48, "Sc1–O7": 2.18, "C6–O7": 1.32, "C6–C8": 1.41, "C8–C10": 1.4, "C10–C11": 1.5, "Sc1–O15": 2.0, "C10–O15": 1.3, "C16–C20": 1.5, "C20–O21": 1.29, "C20–C22": 1.41, "C22–C24": 1.38, "C24–C25": 1.49, "Sc1–O29": 2.64, "C24–O29": 1.34, "C30–C34": 1.51, "Sc1–O35": 2.1, "C34–O35": 1.44, "C34–C36": 1.44, "C36–C38": 1.38, "C38–C39": 1.5, "Sc1–O43": 2.12, "C38–O43": 1.39}, "bader_charge_e": -2.4, "bader_charges_e": {"Sc1": 1.83, "C2": -0.01, "C6": 0.65, "O7": -1.24, "C8": -0.05, "C10": 0.7, "C11": 0.02, "O15": -1.19, "C16": 0.01, "C20": 0.75, "O21": -1.2, "C22": -0.03, "C24": 0.58, "C25": 0.01, "O29": -1.32, "C30": 0.02, "C34": 0.14, "O35": -1.34, "C36": -0.16, "C38": 0.39, "C39": 0.03, "O43": -1.33}, "work_function_eV": {"the_layer_alone": 3.83, "with_it": 3.15}, "wavenumbers_cm-1": "89i 41 63 72 76 81 95 99 109 117 124 129 133 142 144 162 165 168 173 179 188 192 197 202 225 226 237 245 259 261 264 265 270 291 309 339 361 401 409 418 422 434 439 485 488 507 509 547 558 612 620 635 645 656 784 784 786 800 846 904 908 934 941 954 990 994 996 998 1002 1005 1011 1013 1016 1019 1026 1049 1157 1158 1176 1224 1252 1267 1283 1324 1330 1340 1342 1343 1347 1349 1356 1383 1385 1390 1397 1405 1408 1409 1414 1416 1417 1422 1427 1455 1457 1516 1533 1543 2857 2864 2870 2885 2901 2933 2949 2954 2955 2960 2982 3020 3021 3025 3036 3040 3045 3046 3047 3096 3098", "to_the_nearest_spectators_Å": ["H19–H(l) 1.92", "H32–H(l) 2.04", "H41–H(l) 2.42"], "structure_Å": "Sc1 0.00 0.00 1.95; C2 -4.24 0.69 3.14; H3 -4.46 1.56 2.49; H4 -4.66 -0.19 2.60; H5 -4.75 0.79 4.11; C6 -2.78 0.51 3.27; O7 -2.11 0.52 2.14; C8 -2.22 0.32 4.55; H9 -2.91 0.42 5.38; C10 -0.89 -0.01 4.85; C11 -0.42 -0.13 6.27; H12 0.38 0.60 6.46; H13 -1.23 0.03 6.99; H14 0.02 -1.13 6.43; O15 0.00 -0.23 3.94; C16 2.78 -3.25 4.51; H17 3.28 -2.27 4.57; H18 2.26 -3.44 5.45; H19 3.56 -4.00 4.36; C20 1.82 -3.24 3.35; O21 2.31 -3.08 2.17; C22 0.45 -3.35 3.62; H23 0.15 -3.57 4.65; C24 -0.55 -3.04 2.72; C25 -1.98 -3.14 3.09; H26 -2.45 -3.99 2.55; H27 -2.54 -2.24 2.76; H28 -2.11 -3.29 4.17; O29 -0.27 -2.58 1.49; C30 4.09 0.51 2.67; H31 4.53 -0.40 2.22; H32 4.89 1.23 2.88; H33 3.61 0.21 3.63; C34 3.04 1.10 1.77; O35 2.04 0.11 1.49; C36 2.54 2.38 2.21; H37 3.29 3.04 2.66; C38 1.25 2.88 2.13; C39 0.84 4.08 2.93; H40 0.34 3.73 3.85; H41 0.12 4.72 2.39; H42 1.72 4.68 3.20; O43 0.21 2.09 1.68; Sc(s) 1.54 -2.83 0.24; Sc(s) -2.75 0.91 -0.06; Al(s) 2.08 -0.02 -0.39; Al(s) -0.60 -0.82 -0.61; Al(s) -0.11 2.03 -0.25; Al(s) -1.22 -3.81 -0.27; Sc(s) 2.73 2.87 -0.19; H(l) 5.08 -5.01 3.77; H(l) 6.43 2.55 2.97; H(l) -2.14 3.89 2.56"}}, "notes": ["In RPBE the reactant lies above the free molecule at this structure, so barriers and rates from that state mean little there."], "run_times": ["a search for a fragment's layers with the learned potential PET-MAD (268 atoms): 8,080 s on 16 vCPUs (Intel Xeon).", "anneals by molecular dynamics, and relaxations with a learned potential, and not DFT (177 atoms): 40 s on one shared H100.", "relaxations with a learned potential, and not DFT (177 atoms): 1 s on one shared H100.", "rev-vdW-DF2 relaxation of a slab in our DFT code, 5 runs (177 atoms): 186 to 467 s each on 16 vCPUs (AMD EPYC, Intel Xeon).", "rev-vdW-DF2 single point on a slab in our DFT code, with a search for lower electronic states, 4 runs (177 to 220 atoms): 93 to 312 s each on 16 vCPUs (AMD EPYC, Intel Xeon).", "a search for a fragment's poses with the learned potential PET-MAD (155 atoms): 2,924 s on 16 vCPUs (AMD EPYC).", "a search for a step's saddles with the learned potential PET-MAD, 2 runs (155 to 220 atoms): 4,273 to 11,751 s each on 16 vCPUs (AMD EPYC).", "a search for a fragment's poses among spectators with the learned potential PET-MAD (220 atoms): 3,706 s on 16 vCPUs (Intel Xeon).", "rev-vdW-DF2 search for a saddle and its ends in our DFT code, with the learned potential PET-MAD choosing the steps (220 atoms): 3,999 s on 16 vCPUs (AMD EPYC).", "r²SCAN+rVV10 single point on a slab in our DFT code, with a search for lower electronic states, 2 runs (177 to 220 atoms): 128 to 261 s each on 16 vCPUs (AMD EPYC, Intel Xeon).", "optB88-vdW single point on a slab in our DFT code, with a search for lower electronic states, 2 runs (177 to 220 atoms): 68 to 86 s each on 16 vCPUs (Intel Xeon).", "RPBE single point on a slab in our DFT code, with a search for lower electronic states, 2 runs (177 to 220 atoms): 74 to 103 s each on 16 vCPUs (Intel Xeon).", "rev-vdW-DF2 force constants of an adsorbate by finite differences in our DFT code, 8 runs (220 atoms): 843 to 3,122 s each on 16 vCPUs (AMD EPYC, Intel Xeon)."]}